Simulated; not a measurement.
{"formula": "Na2AgPdCl6", "space_group": "P1", "property": "refractive index and optical absorption", "method": {"name": "r²SCAN by independent particles, moved to HSE06's gap, without excitons, local fields, phonons or spin–orbit coupling", "program": "dft", "known_error": "We have no test on magnets, and in our tests on 54 other crystals with direct gaps over 1.2 eV, it missed the refractive index measured below the gap by 3% on average."}, "notes": ["The onsets share the error of HSE06's gap. In our one test on a magnet of a 4d or 5d metal HSE06's gap was about 2 eV wider than the measured one, and in 44 magnetic insulators of 3d metals it missed by 0.7 eV on average.", "The remaining notes are on the crystal's structure and ground state.", "r²SCAN can choose the wrong magnetic order, or give one to a crystal that really has none."], "caution": "Some of these results are doubtful; see the notes after them.", "values": {"refractive_index_at_long_wavelengths": 2.62, "electronic_permittivity": 6.85, "refractive_index_at_589_nm": 1.71, "refractive_index_at_589_nm_by_polarisation": {"at 46° from c": 1.18, "at 45° from c": 2.05, "at 38° from a": 2.25}, "birefringence_at_long_wavelengths": 0.187, "birefringence_at_589_nm": 1.072, "abbe_number": null, "onset_of_direct_absorption_at_1_per_μm_eV": 1.16, "onset_above_band_gap_eV": 0.22, "onset_of_direct_absorption_at_10_per_μm_eV": 1.51, "direct_absorption_at_589_nm_per_μm": 37, "efficiency_of_an_ideal_solar_cell_0.5_μm_thick_by_direct_absorption_percent": 24.6}, "structure": {"cell": {"a": 6.661, "b": 6.731, "c": 6.975, "alpha": 63.19, "beta": 62.17, "gamma": 61.59}, "sites": [["Na", "1a", 0, 0, 0], ["Na", "1a", 0.4832, 0.4883, 0.5214], ["Ag", "1a", 0.1969, 0.1928, 0.4019], ["Pd", "1a", 0.69, 0.6888, 0.9157], ["Cl", "1a", 0.0315, 0.8111, 0.6888], ["Cl", "1a", 0.3438, 0.5749, 0.149], ["Cl", "1a", 0.4345, 0.0532, 0.666], ["Cl", "1a", 0.5751, 0.9093, 0.1578], ["Cl", "1a", 0.8122, 0.4512, 0.6874], ["Cl", "1a", 0.9209, 0.3253, 0.1817]], "relaxed_in": "r²SCAN", "starting_structure": "a calculated one from the Alexandria database"}, "ground_state": {"method": "r²SCAN", "program": "dft", "energy_above_hull_meV_per_atom": 18, "magnetic_order": "antiferromagnetic"}, "notes_on_the_results": {"notes": ["Every transition is moved up by 0.75 eV, which makes the least direct gap 1.10 eV, as in HSE06. The band gap in HSE06 is 0.94 eV, and without phonons nothing is absorbed between the two.", "The transition across r²SCAN's least direct gap is forbidden or nearly so: its Kane energy 2|p|²/m is under 0.01 eV. No transition at that point up to 3.0 eV higher has a mean Kane energy of 1 eV.", "Some polarisation reaches 1 per μm at 1.13 eV, and at 1.47 eV all of them do, a spread of 0.34 eV. The first polarisation lies at 52° from a and the last at 32° from a, 81° apart.", "Up to 8 eV, the mean ε₂, smoothed by 0.1 eV, has peaks of 9.9 at 1.6 eV and 1.6 at 5.7 eV.", "Light of 589 nm lies above the direct gap, so the index there is the real part of a complex one, which we haven't tested and which can change fast with the wavelength. The mean index doesn't rise from 656 nm to 486, where it is 3.05 and 2.20, so it has no Abbe number.", "Sunlight (AM1.5G) offers 51.3 mA/cm² above the band gap of 0.94 eV, of which a film 500 nm thick on a mirror, with no reflection at its front, absorbs 41.1 by direct transitions. With only the radiative loss of a perfect absorber with that gap, a film's efficiency would be 24.6%. That is as uncertain as the absorption near the edge.", "The shift exceeds the gap that it corrects, so the strength of the absorption near the edge is uncertain. Where that absorption is strong, the index is uncertain too, even at long wavelengths. In a magnet one shift for all transitions is crude, and those within an ion's own shell, which colour many such crystals, are missing.", "The remaining notes are on the crystal's structure and ground state.", "Against the structure on which the magnetic orders were first compared, the lowest one's relaxation shifts atoms by up to 0.04 Å.", "Without a U, the gap in r²SCAN of a compound with moments on an open d shell can be several times too narrow."]}, "run_times": {"this_property": ["HSE06 single point with band energies, 2 runs (20 atoms, 18 k-points, bands at 7 k-points, spin-polarised): 68 s to 2.6 min each on 16 vCPUs.", "PBEsol+U single point, 6 runs (20 atoms, 8 k-points, spin-polarised): 11 to 25 s each on 4 vCPUs, summing to 1.8 min.", "PBEsol+U search for the lowest filling of the orbitals (20 atoms, 8 k-points, spin-polarised, light settings): 24 s on 4 vCPUs (AMD EPYC).", "r²SCAN single point with independent-particle optics (20 atoms, 192 k-points, 96-point k-mesh for the optics, 193 bands, k·p interpolation between the k-points, spin-polarised): 4.2 min on 16 vCPUs (Intel Xeon).", "r²SCAN single point with independent-particle optics (20 atoms, 192 k-points, 1 k-point for the optics, 35 empty bands, spin-polarised): 3.6 min on 16 vCPUs (Intel Xeon).", "Together these used 3.2 vCPU-hours."]}}